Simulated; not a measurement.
{"formula": "KFe3(SO4)2(OH)6", "space_group": "R-3m", "property": "relaxed structure and formation energy", "method": {"name": "r²SCAN+U (U = 2.5 eV on Fe)", "program": "dft", "known_error": "On oxides and halides with a U in our tests, it missed measured formation enthalpies by 0.03 eV per atom and volumes by 1% on average. Its competing phases and elements may have used any of our builds. Put on one zero, their energies agreed within 0.13 meV per atom in nine of ten, but about one magnetic run in fifty ended in another state."}, "notes": ["A learned potential took the relaxation's first steps, and DFT finished it. No distortion of lower symmetry was looked for, except any that an order of spins or orbitals brings, so the crystal may be unstable against one.", "The hull is built from a list of measured and predicted phases of these elements, in the same method. Most of those were relaxed by a learned potential and then loosely by DFT, which in a few left the potential's cell as it was.", "The energies of the metals with a U, and of O₂, F₂ and Cl₂, each have a shift that is fitted to measured formation enthalpies.", "The formation energy leaves out zero-point energy, which matters with so much hydrogen.", "A label such as O1 counts that element's sites, in the structure's order.", "The formation energy is relative to bcc K, Fe's fitted energy, H₂ molecules, orthorhombic S₈ and O₂'s fitted energy.", "In our tests on oxides, the gap in r²SCAN with a U missed measured ones by 0.5 eV on average, and was about as often too wide as too narrow.", "r²SCAN+U can choose the wrong magnetic order, or give one to a crystal that really has none."], "caution": "Some of these results are doubtful; see the notes after them.", "values": {"formation_energy_eV_per_atom": -1.556, "energy_above_hull_meV_per_atom": 0, "band_gap_eV": 2.2, "gap_is_direct": false, "least_direct_gap_eV": 2.4, "density_g_per_cm3": 3.12, "volume_Å3_per_atom": 10.25, "magnetic_order": "ferrimagnetic", "kind_of_order_is_decided_in_this_method": false, "net_moment_μB_per_formula_unit": 5.0, "dimensions_of_bonding": 3, "is_polar": false, "nearest_neighbours_Å": {"H–O": 0.97, "S–O": 1.47, "Fe–O": 1.99, "K–O": 2.83}, "neighbours": {"K": "12 O (6 at 2.83 and 6 at 2.98 Å) [KO₁₂ icosahedron]", "Fe": "6 O (4 at 1.99 and 2 at 2.07 Å) [FeO₆ octahedron]", "H": "1 O at 0.97 Å, facing 1 O at 1.94 Å (O–H···O 179°)", "S": "4 O (1 at 1.47 and 3 at 1.49 Å)", "O1": "1 S at 1.47 Å", "O2": "1 S at 1.49 Å, 1 Fe at 2.07 Å (S–O–Fe 130°) and 1 K at 2.98 Å", "O3": "1 H at 0.97 Å, 2 Fe at 1.99 Å (Fe–O–Fe 134°) and 1 K at 2.83 Å"}, "shortest_distances_of_other_pairs_Å": {"K–Fe": 3.56, "Fe–Fe": 3.67}, "lowest_mixture_of_other_formulas": [{"formula": "Fe2O(SO4)2·7H2O", "space_group": "P-1", "share_of_atoms": 0.392, "formation_energy_eV_per_atom": -1.312, "structure_is_from": "the Materials Project"}, {"formula": "FeO(OH)", "space_group": "Pnma", "share_of_atoms": 0.277, "formation_energy_eV_per_atom": -1.488, "structure_is_from": "the Materials Project"}, {"formula": "KFe(SO4)2", "space_group": "C2/m", "share_of_atoms": 0.185, "formation_energy_eV_per_atom": -1.791}, {"formula": "K3Fe(SO4)3", "space_group": "R-3", "share_of_atoms": 0.146, "formation_energy_eV_per_atom": -1.919, "structure_is_by_analogy": true}], "energy_above_that_mixture_meV_per_atom": -18}, "measured": ["The measured magnetic order is antiferromagnetic, k = (0, 0, 3/2), by neutron diffraction, on a powder, at low temperature (quoted by Wills, arXiv:cond-mat/0110624, 2001).", "The measured Néel temperature is 65 K (quoted by Klein et al., arXiv:2007.12024, 2020).", "The measured Weiss temperature is −828 K (quoted by Klein et al., arXiv:2007.12024, 2020).", "The measured quadrupole splitting of its Fe atoms is 1.15 mm/s, at room temperature, by Mössbauer spectroscopy (quoted by Grigg et al., ACS Earth and Space Chemistry, 2024).", "A real order can be non-collinear, or repeat over a longer distance than any of the few arrangements that are calculated.", "Measured: density 3.2 g/cm³ (jarosite, rhombohedral, specific gravity of mineral).", "Measured: density 3 g/cm³ (jarosite).", "Measured: density 3.09 g/cm³ (jarosite)."], "structure": {"cell": {"a": 7.335, "c": 17.155}, "sites": [["K", "3a", 0, 0, 0], ["Fe", "9d", 0.5, 0, 0.5], ["H", "18h", 0.1366, 0.8634, 0.5552], ["S", "6c", 0, 0, 0.3092], ["O", "6c", 0, 0, 0.3947], ["O", "18h", 0.1103, 0.8897, 0.7199], ["O", "18h", 0.1273, 0.8727, 0.1356]], "relaxed_in": "r²SCAN+U (U = 2.5 eV on Fe)", "before_relaxation": {"source": "a calculated one from the Materials Project", "space_group": "R-3m", "cell": {"a": 7.415, "c": 17.708}, "sites": [["K", "3a", 0, 0, 0], ["Fe", "9d", 0.5, 0, 0.5], ["H", "18h", 0.137, 0.863, 0.5564], ["S", "6c", 0, 0, 0.3055], ["O", "6c", 0, 0, 0.3886], ["O", "18h", 0.1102, 0.8898, 0.723], ["O", "18h", 0.128, 0.872, 0.1355]]}}, "notes_on_the_results": {"notes": ["Through its 6 O, Fe shares corners with 4 Fe (Fe–O–Fe 134°) and 2 S. Through its 4 O, S shares corners with 3 Fe. That count leaves out K.", "Learned potentials relaxed some other structures of this formula and put them higher, and DFT didn't calculate them, so one may still be lower.", "The magnetic order is undecided, since the lowest states are too close to rank with confidence.", "The gap depends on the order: in r²SCAN+U and on the same k-points, another state, with opposed spins and no net moment, has a gap that is 0.34 eV wider.", "A non-collinear magnetic order, of which none was calculated, is likely to be lower.", "In its magnetic order, a distortion shifts atoms by up to 0.01 Å, which is averaged out in the structure that is given.", "Occupations of the d shells' natural orbitals, out of 1 for each spin, with U = 2.5 eV on Fe: Fe, majority 1.00 × 3, 0.99 × 2 and minority 0.27, 0.21, 0.10, 0.09, 0.04.", "The band gap runs from the top of the valence bands at the zone-boundary point k = (0, 0.5, 1) in the majority spin to the bottom of the conduction bands at Γ in the other. The least direct gap within one spin lies at the zone-boundary point k = (0, 0.5, 1). Here k is in the reciprocal axes of the conventional cell."]}, "run_times": {"relaxation_and_ground_state": ["The learned potential PET-OMat, first guess at the structure, which DFT may not use (26 atoms): 8 s on 4 vCPUs (AMD EPYC).", "r²SCAN+U single point, 5 runs (26 atoms): from 8 s (50 k-points, light settings) to 20 s (50 k-points, spin-polarised) on 4 vCPUs (AMD EPYC), summing to 66 s.", "r²SCAN+U single point, 9 runs (spin-polarised): from 8 s (52 atoms, 25 k-points, light settings) to 70 s (52 atoms, 108 k-points) on 16 vCPUs (AMD EPYC), summing to 3.3 min.", "r²SCAN+U relaxation, 4 runs (spin-polarised): from 13 s (26 atoms, 50 k-points, 7 steps) to 69 s (52 atoms, 24 k-points, 6 steps) on 16 vCPUs (AMD EPYC), summing to 2.0 min.", "r²SCAN+U search for the lowest filling of the orbitals (26 atoms, 2×2×2 k-mesh, spin-polarised, light settings): 24 s on 4 vCPUs (AMD EPYC).", "r²SCAN+U single point with band energies, 2 runs (26 atoms, 6×6×6 k-mesh, spin-polarised): 28 s (bands at 38 k-points) and 30 s (bands at 77 k-points) on 16 vCPUs (AMD EPYC).", "Together these used 1.8 vCPU-hours."]}}